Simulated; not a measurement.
{"formula": "RuRh7Pt4", "space_group": "P-3m1", "property": "Bader charges", "method": {"name": "r²SCAN, with Bader's analysis of the density", "program": "our DFT code", "known_error": "In our tests on over 100 crystals, our DFT code's and VASP's mean charges of an element differed by 0.01 e in the median, and by about 0.3 e at most, in perchlorates, where our DFT code's match a calculation with all the electrons."}, "notes": ["Sites are numbered by element in the order of the structure's list, and are given only where an element's atoms differ by 0.05 e or more.", "A Bader charge is not an oxidation state: in a salt it's usually smaller, and in an alloy it also counts how the atoms share the space.", "Our own script averages the atoms' charges, and gives any maximum of the density on a bond between two like atoms of a non-metal or metalloid to those atoms.", "Electrons between the atoms, as in an electride, count as an atom's unless the density has a maximum there.", "The values leave out spin–orbit coupling."], "caution": "The crystal's structure or ground state is in some doubt; see the notes after the results.", "values": {"mean_charges_e": {"Ru": 0.17, "Rh": 0.07, "Pt": -0.16}, "charges_of_unlike_sites_e": {"Rh1": 0.13, "Rh2": 0.08, "Rh3": 0.01, "Rh4": 0.09}, "mean_basin_volumes_Å3": {"Ru": 13.4, "Rh": 13.7, "Pt": 15.4}}, "structure": {"cell": {"a": 2.719, "c": 26.717}, "sites": [["Ru", "1a", 0, 0, 0], ["Rh", "1b", 0, 0, 0.5], ["Rh", "2c", 0, 0, 0.2512], ["Rh", "2d", "1/3", "2/3", 0.0795], ["Rh", "2d", "1/3", "2/3", 0.3309], ["Pt", "2d", "1/3", "2/3", 0.5843], ["Pt", "2d", "1/3", "2/3", 0.8343]], "relaxed_in": "r²SCAN", "starting_structure": "a calculated one from the Alexandria database"}, "ground_state": {"method": "r²SCAN", "program": "our DFT code", "energy_above_hull_meV_per_atom": 23, "magnetic_order": "ferrimagnetic", "kind_of_order_is_decided_in_this_method": false}, "notes_on_the_results": {"notes": ["The remaining notes are on the crystal's structure and ground state.", "The magnetic order is undecided, since the lowest states are too close to rank with confidence. DFT often gives a metal weak moments that the real one lacks, so this one's may not be real."]}, "run_times": {"this_property": ["Our DFT code, r²SCAN single point with Bader charges (12 atoms, 648 k-points, spin-polarised): 72 s on 16 vCPUs (Intel Xeon)."]}}